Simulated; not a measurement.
{"formula": "FrFe2Se3", "space_group": "Cmcm", "property": "relaxed structure and formation energy", "method": {"name": "r²SCAN+rVV10", "program": "dft", "known_error": "On compounds with a large volume per atom in our tests, it missed measured formation enthalpies by 0.06 eV per atom and volumes by 1.7% on average."}, "notes": ["DFT took every step of the relaxation. No distortion of lower symmetry was looked for, except any that an order of spins or orbitals brings, so the crystal may be unstable against one.", "The values with spin–orbit coupling rest on a further run, with no atom moved and the spins started along c. All the others leave it out.", "The hull is built from a list of measured and predicted phases of these elements, in the same method. Most of those were relaxed by a learned potential and then loosely by DFT, which in a few left the potential's cell as it was.", "A label such as Se1 counts that element's sites, in the structure's order.", "Our list of phases has no other structure of this formula, so none was compared.", "Nearly all the compounds of Fr from which the hull is built are copies of like elements' compounds, so a missing competing phase is likelier than usual.", "Francium has no stable isotope, so this crystal is radioactive.", "Its gap is called direct or indirect in the zone of the magnetic cell, which is twice as large as the crystal's primitive cell and folds its bands.", "Without a U, the gap in r²SCAN+rVV10 of a compound with moments on an open d shell can be several times too narrow.", "r²SCAN+rVV10 can choose the wrong magnetic order, or give one to a crystal that really has none."], "values": {"formation_energy_eV_per_atom": -0.8, "energy_above_hull_meV_per_atom": 0, "band_gap_eV": 1.32, "gap_is_direct": false, "least_direct_gap_eV": 1.38, "density_g_per_cm3": 5.59, "volume_Å3_per_atom": 28.31, "magnetic_order": "antiferromagnetic", "kind_of_order_is_decided_in_this_method": true, "net_moment_μB_per_formula_unit": 0.0, "formation_energy_with_spin_orbit_eV_per_atom": -0.8, "band_gap_with_spin_orbit_eV": 1.31, "dimensions_of_bonding": 3, "is_polar": false, "nearest_neighbours_Å": {"Fe–Se": 2.34, "Fr–Se": 3.74}, "neighbours": {"Fr": "10 Se at 3.74 to 3.99 Å", "Fe": "4 Se (2 at 2.34 and 2 at 2.45 Å) and 3 Fe (1 at 2.69 and 2 at 2.87 Å) [FeSe₄ tetrahedron, angles 106 to 114°]", "Se1": "4 Fe at 2.45 Å and 2 Fr at 3.88 Å", "Se2": "2 Fe at 2.34 Å (76° apart) and 4 Fr (2 at 3.74, 1 at 3.79 and 1 at 3.99 Å)"}, "lowest_mixture_of_other_formulas": [{"formula": "FrFeSe2", "space_group": "Immm", "share_of_atoms": 0.667, "formation_energy_eV_per_atom": -0.943, "structure_is_by_analogy": true}, {"formula": "FeSe", "space_group": "P4/nmm", "share_of_atoms": 0.333, "formation_energy_eV_per_atom": -0.382, "structure_is_from": "the Materials Project"}], "energy_above_that_mixture_meV_per_atom": -44}, "structure": {"cell": {"a": 9.871, "b": 11.969, "c": 5.75}, "sites": [["Fr", "4c", 0, 0.1605, 0.25], ["Fe", "8e", 0.3638, 0, 0], ["Se", "4c", 0, 0.6213, 0.25], ["Se", "8g", 0.2343, 0.8885, 0.25]], "relaxed_in": "r²SCAN+rVV10", "before_relaxation": {"source": "a guess, made by putting other elements into another crystal's structure, with its cell estimated from like compounds, by learned potentials and a fit to DFT's volumes", "space_group": "Cmcm", "cell": {"a": 9.76, "b": 12.474, "c": 5.71}, "sites": [["Fr", "4c", 0, 0.1643, 0.25], ["Fe", "8e", 0.3673, 0, 0], ["Se", "4c", 0, 0.6252, 0.25], ["Se", "8g", 0.2321, 0.8893, 0.25]]}}, "notes_on_the_results": {"notes": ["Through its 4 Se, Fe shares edges with 3 Fe, and corners with 2 Fe (Fe–Se–Fe 107°). That count leaves out Fr.", "The formation energy is relative to bcc Fr (a calculated form, as the solid has never been made), ferromagnetic bcc Fe and trigonal Se.", "The relaxed crystal is itself among the listed phases, one built by analogy with a form of CsFe₂Se₃."]}, "run_times": {"relaxation_and_ground_state": ["r²SCAN+rVV10 single point, 2 runs (12 atoms): 50 s (90 k-points, light settings) and 2.2 min (32 k-points, spin-polarised) on 4 vCPUs (Intel Xeon).", "r²SCAN+rVV10 single point, 34 runs (spin-polarised): from 23 s (12 atoms, 90 k-points, light settings) to 2.6 min (24 atoms, 64 k-points, light settings) on 16 vCPUs, summing to 37 min.", "r²SCAN+rVV10 relaxation, 6 runs: from 41 s (12 atoms, 128 k-points, 2 steps) to 14 min (24 atoms, 30 k-points, spin-polarised, 7 steps) on 16 vCPUs (Intel Xeon), summing to 35 min.", "r²SCAN+rVV10 single point with band energies, 3 runs (24 atoms, spin-polarised): from 78 s (8 k-points, bands at 14 k-points) to 3.8 min (60 k-points, bands at 90 k-points) on 16 vCPUs, summing to 6.6 min.", "r²SCAN+rVV10+SOC single point with band energies (24 atoms, 8 k-points, bands at 14 k-points): 14 min on 16 vCPUs (Intel Xeon).", "Together these used 25 vCPU-hours."]}}